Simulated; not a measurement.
{"formula": "Ni2Zn3Ge", "space_group": "Fd-3m", "property": "plasma frequency and Fermi velocity", "method": {"name": "r²SCAN", "program": "The DFT code and BoltzTraP2 26.3.1", "known_error": "In our tests on 28 metals, its plasma frequencies missed the measured ones by 13% in the median and were mostly too high, most of all in the magnets Fe and FeSn, at 1.7 and 2.6 times the measured."}, "notes": ["BoltzTraP2 interpolated the bands from 165 irreducible k-points. The sums over the Fermi surface are at 300 K, without spin–orbit coupling. The plasma frequency is Drude's, unscreened. All electrons are taken to have one mean free path λ, which isn't calculated. Correlations that make electrons heavier are left out."], "structure": {"origin_choice": 2, "cell": {"a": 10.756}, "sites": [["Ni", "32e", 0.2136, 0.2136, 0.2136], ["Zn", "48f", 0.441, 0.125, 0.125], ["Ge", "16c", 0, 0, 0]], "relaxed_in": "r²SCAN", "starting_structure": "a calculated one from the Materials Project"}, "values": {"plasma_frequency_eV": 4.77, "rms_fermi_velocity_1e5_m_per_s": 6.08, "resistivity_times_mean_free_path_1e-16_ohm_m2": 13.6}, "ground_state": {"method": "r²SCAN", "program": "dft", "energy_above_hull_meV_per_atom": 13, "magnetic_order": "none"}, "notes_on_the_results": {"notes": ["On their own k-mesh, these sums have 0.31 states per eV and atom at the Fermi level."]}, "run_times": {"this_property": ["r²SCAN single point with band energies (24 atoms, 5×5×5 k-mesh, bands at 16 k-points): 26 s on 4 vCPUs (AMD EPYC).", "r²SCAN single point with band energies, 6 runs (24 atoms, 5×5×5 k-mesh): from 14 s (bands at 35 k-points) to 44 s (bands at 320 k-points) on 16 vCPUs (AMD EPYC), summing to 3.0 min.", "BoltzTraP2, band interpolation and Boltzmann transport, 4 runs (24 atoms, 7 bands): from 6 s (16 irreducible k-points) to 7 s (165 irreducible k-points) on 4 vCPUs (AMD EPYC), summing to 25 s.", "Together these used 52 vCPU-minutes."]}}